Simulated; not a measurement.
{"material": "amorphous SiO₂/largely crystalline HfO₂ with an oxide layer of 75% Lu and 25% W", "family": "dipole layers between amorphous silica and largely crystalline hafnia", "design": {"dopant": "W", "codopant": "Lu", "share": 75}, "added_cations_1e14_per_cm2": {"Lu": 5.44, "W": 1.81}, "method": "Learned potentials made this structure. NEP89 quenched the two films, and PET-MAD relaxed them, and then, with every mass set to 25 u, melted the middle of the stack at 5000 K, held it at 3200 K for 4.5 ps, cooled it to 1400 K in 9 ps and then to 100 K, and relaxed it. r²SCAN at 500 eV (PAW, Γ point, dipole correction) then relaxed it for up to 12 steps, towards 0.12 eV/Å. Atoms tagged 0 stayed where the potentials put them, and those tagged 2 moved as one body. The undoped stacks' and crystalline oxides' values were calculated beforehand in the DFT code, with the same PAW files. A threshold shift is the vacuum step of a blank, which is the same stack with a layer of HfO₂, less this stack's.", "check_against_measurements": "This method missed its check: for six elements, differences between mean shifts were 0.32 V off, where 0.25 was allowed and predicting no change gives 0.44. That supports a large change's direction, and not its size. The other quantities are unchecked. No measured shift was compared for Lu. No measured shift was compared for W.", "limits": "There is no silicon channel, gate metal or fixed charge, and the layer was put at the interface by hand. The potentials have no explicit long-range electrostatics. PET-MAD's energies favour large dipoles more than r²SCAN's do, so it probably exaggerates differences between layers. The slab's free faces can set its gap. The melt's height is fixed by an assumed volume for each oxide, which the added thickness mostly repeats.", "note": "This is one small glass. Its step scatters from glass to glass by 0.6 to 1.2 V, depending on the layer, so only the mean of many is a prediction. A state's shares are as the DFT code divides it among the atoms, and another division would give other shares.", "zero_of_the_shifts": "The blank only adds HfO₂ to HfO₂, which should shift nothing, yet its vacuum step lies 0.26 ± 0.05 V from that of the stack with no layer, for an unknown cause. So the zero of these shifts is unsure by about that much, and those from the blank were mostly more negative than the measured ones. This layer's mean shift is negative from the blank and positive from the stack with no layer, so the calculation doesn't show which way it moves a threshold.", "threshold_shift_of_all_cells_V": {"mean": -0.104, "standard_error": 0.07, "cells": 127, "mean_from_the_stack_with_no_layer": 0.164}, "r2SCAN": {"vacuum_step_hafnia_less_silica_eV": -0.622, "slab_gap_eV": 3.356, "highest_filled_state_shares": {"O": 0.94, "Si": 0.0, "Hf": 0.04, "Lu": 0.02, "W": 0.0}, "lowest_empty_state_shares": {"O": 0.39, "Si": 0.0, "Hf": 0.06, "Lu": 0.01, "W": 0.53}, "threshold_shift_V": -0.645, "largest_force_left_eV_per_angstrom": 0.111, "dopants": {"Lu": {"effective_coordination_number": 5.25, "oxygen_bond_angstrom": 2.221, "share_of_its_oxygens_on_Si": 0.54, "share_of_its_oxygens_on_Hf": 0.54}, "W": {"effective_coordination_number": 4.17, "oxygen_bond_angstrom": 1.809, "share_of_its_oxygens_on_Si": 0.11, "share_of_its_oxygens_on_Hf": 0.56}}, "Si_O_Si_bridges": 40, "oxygens_on_one_Si": 16, "O_O_bonds": 0}, "structure_from_the_learned_potentials": {"cell_angstrom": [10.5, 10.5, 30.0], "elements": "O O Si O O O O O O Si Si O Si Si Si O O O Si O O O Si O O O Si Si O O Si O O O Si O Si O O Si O O O O O Si O Si O Si Si O O Si Si Si O O O O O Si O O O O Si Si O O O O Hf O O Hf Hf O O Hf O O O Hf O O O O O O O O O Hf O O O Hf Hf O O Hf O Hf O O Hf O Hf O Hf O O O Hf O Hf Hf O O O O O Hf Hf O Hf Hf Hf Hf O O O O O O Hf O O O O Hf O O O O Lu O O W Lu Lu Lu O O Lu O O O O Lu O O O O O W", "tags": "01111011100000101111101111100001011011100010001001100011011011101101010121122121111122211211222211222111122221212111122222112112111111221122222211111111111111111111111", "positions_angstrom": [[4.499, 5.243, 8.313], [2.224, 2.944, 9.762], [4.408, 0.507, 16.233], [1.797, 6.218, 16.041], [10.29, 6.048, 13.181], [5.368, 9.921, 8.143], [6.169, 4.102, 13.12], [1.066, 0.348, 10.65], [1.601, 4.219, 14.155], [0.792, 3.009, 8.964], [7.914, 2.068, 6.689], [8.447, 5.785, 8.823], [2.76, 0.124, 5.949], [0.438, 2.083, 6.179], [7.816, 6.214, 10.296], [2.792, 8.955, 5.536], [2.41, 6.399, 13.166], [1.982, 8.556, 11.752], [2.388, 8.053, 13.243], [8.157, 7.729, 10.864], [3.098, 0.253, 12.415], [0.823, 3.657, 5.794], [7.698, 8.496, 12.256], [6.178, 0.809, 10.138], [8.942, 0.411, 10.37], [8.392, 5.203, 11.443], [2.597, 3.906, 11.013], [3.788, 9.513, 8.337], [1.086, 4.467, 8.245], [6.609, 2.054, 5.684], [2.963, 7.455, 6.366], [6.182, 6.111, 10.174], [4.731, 3.863, 6.059], [3.106, 3.028, 12.212], [4.988, 5.043, 9.861], [4.02, 1.155, 5.53], [1.212, 5.334, 12.968], [2.064, 5.188, 20.701], [7.24, 10.115, 12.069], [8.201, 5.135, 7.366], [9.337, 1.757, 5.936], [6.716, 5.608, 6.797], [7.344, 9.9, 18.865], [8.079, 3.522, 7.393], [2.84, 0.066, 7.568], [6.01, 0.874, 8.559], [5.602, 3.619, 10.427], [5.057, 2.26, 6.217], [9.622, 5.495, 6.595], [10.236, 1.226, 10.926], [6.142, 3.061, 11.863], [3.342, 8.028, 7.844], [1.396, 0.926, 5.489], [5.08, 5.308, 6.784], [9.466, 2.139, 13.918], [8.906, 5.172, 12.998], [7.493, 1.018, 7.88], [7.938, 1.831, 14.405], [3.942, 8.308, 13.788], [1.676, 6.366, 6.383], [3.602, 5.162, 10.669], [7.541, 0.838, 11.028], [10.199, 2.624, 10.077], [4.261, 6.503, 5.986], [3.431, 9.73, 9.936], [10.063, 1.452, 12.514], [0.707, 5.04, 6.733], [2.367, 10.023, 11.15], [0.707, 1.94, 7.761], [1.22, 4.661, 11.514], [5.08, 1.998, 7.83], [7.617, 2.377, 11.515], [9.03, 4.665, 22.972], [3.988, 4.789, 18.75], [9.056, 10.007, 20.852], [3.778, 2.078, 24.078], [7.278, 2.079, 24.08], [0.354, 4.84, 18.75], [5.528, 6.028, 24.453], [8.536, 7.602, 15.312], [1.984, 10.254, 20.841], [2.44, 3.786, 16.92], [8.711, 8.506, 13.493], [7.252, 5.796, 20.383], [0.274, 8.802, 22.696], [9.031, 3.223, 24.502], [3.778, 8.801, 22.693], [6.687, 4.007, 16.029], [5.528, 4.781, 20.893], [3.782, 6.079, 22.494], [4.623, 9.497, 16.772], [8.997, 4.872, 20.924], [7.273, 8.8, 22.695], [9.023, 9.914, 22.979], [7.276, 6.081, 22.494], [9.024, 0.779, 24.452], [1.762, 9.268, 17.171], [0.217, 1.204, 20.292], [5.526, 9.917, 22.982], [7.283, 3.551, 22.686], [2.027, 3.22, 24.496], [0.063, 5.99, 20.262], [5.849, 2.068, 19.841], [5.252, 3.186, 18.356], [5.125, 0.544, 14.733], [0.279, 6.082, 22.493], [5.531, 4.667, 22.971], [5.527, 0.782, 24.459], [0.275, 7.324, 24.082], [5.473, 10.196, 20.854], [3.777, 7.325, 24.082], [7.165, 4.496, 18.649], [9.022, 8.469, 24.507], [5.496, 1.779, 12.66], [5.968, 2.492, 14.617], [1.953, 2.367, 20.695], [4.003, 6.069, 20.28], [0.277, 2.078, 24.076], [2.026, 6.025, 24.449], [3.781, 3.549, 22.684], [2.027, 0.779, 24.449], [0.274, 0.83, 22.493], [6.658, 7.626, 15.51], [7.404, 0.78, 20.396], [7.273, 7.325, 24.083], [0.476, 7.843, 19.656], [9.134, 8.864, 18.883], [2.026, 9.912, 22.977], [1.971, 9.072, 19.118], [1.974, 3.667, 19.038], [8.923, 2.023, 20.169], [0.123, 10.287, 18.784], [3.649, 10.292, 18.974], [8.627, 7.015, 19.548], [3.784, 0.83, 22.495], [2.026, 8.468, 24.505], [3.722, 1.098, 20.413], [3.376, 7.629, 19.142], [7.274, 0.831, 22.496], [0.279, 3.55, 22.682], [5.524, 8.472, 24.511], [2.03, 4.664, 22.971], [9.027, 6.027, 24.451], [5.529, 3.225, 24.497], [8.976, 5.813, 16.447], [9.14, 8.665, 16.902], [2.484, 1.981, 13.872], [2.857, 0.939, 15.913], [9.386, 3.728, 13.523], [8.129, 4.376, 17.052], [5.093, 9.994, 12.909], [2.995, 8.09, 15.964], [0.848, 0.741, 16.807], [7.893, 5.944, 13.974], [0.858, 2.086, 18.441], [5.342, 9.015, 18.927], [0.229, 1.721, 14.896], [9.107, 2.977, 16.993], [3.577, 2.322, 18.784], [4.015, 3.332, 14.808], [5.778, 6.417, 14.032], [5.332, 1.801, 16.791], [4.272, 5.93, 15.566], [1.541, 8.591, 14.472], [6.199, 7.988, 12.614], [5.797, 7.16, 19.939], [2.793, 4.823, 15.557]]}, "structure_after_r2SCAN": {"cell_angstrom": [10.5, 10.5, 30.0], "elements": "O O Si O O O O O O Si Si O Si Si Si O O O Si O O O Si O O O Si Si O O Si O O O Si O Si O O Si O O O O O Si O Si O Si Si O O Si Si Si O O O O O Si O O O O Si Si O O O O Hf O O Hf Hf O O Hf O O O Hf O O O O O O O O O Hf O O O Hf Hf O O Hf O Hf O O Hf O Hf O Hf O O O Hf O Hf Hf O O O O O Hf Hf O Hf Hf Hf Hf O O O O O O Hf O O O O Hf O O O O Lu O O W Lu Lu Lu O O Lu O O O O Lu O O O O O W", "tags": "01111011100000101111101111100001011011100010001001100011011011101101010121122121111122211211222211222111122221212111122222112112111111221122222211111111111111111111111", "positions_angstrom": [[4.499, 5.243, 8.313], [2.236, 2.906, 9.726], [4.273, 0.448, 16.194], [1.657, 6.13, 15.976], [10.211, 5.976, 13.094], [5.368, 9.921, 8.143], [6.054, 4.022, 13.063], [1.028, 0.32, 10.596], [1.5, 4.161, 14.072], [0.792, 3.009, 8.964], [7.914, 2.068, 6.689], [8.447, 5.785, 8.823], [2.76, 0.124, 5.949], [0.438, 2.083, 6.179], [7.793, 6.163, 10.292], [2.792, 8.955, 5.536], [2.326, 6.349, 13.08], [1.938, 8.502, 11.651], [2.313, 7.996, 13.15], [8.132, 7.658, 10.892], [3.011, 0.191, 12.406], [0.823, 3.657, 5.794], [7.646, 8.432, 12.27], [6.158, 0.771, 10.133], [8.904, 0.376, 10.323], [8.346, 5.093, 11.384], [2.585, 3.84, 11.004], [3.788, 9.513, 8.337], [1.086, 4.467, 8.245], [6.609, 2.054, 5.684], [2.963, 7.455, 6.366], [6.163, 6.058, 10.173], [4.731, 3.863, 6.059], [3.045, 2.935, 12.197], [4.978, 4.991, 9.852], [4.02, 1.155, 5.53], [1.138, 5.28, 12.89], [1.75, 5.025, 20.58], [7.216, 10.052, 12.051], [8.201, 5.135, 7.366], [9.337, 1.757, 5.936], [6.716, 5.608, 6.797], [7.046, 9.733, 18.771], [8.079, 3.522, 7.393], [2.84, 0.066, 7.568], [6.01, 0.874, 8.559], [5.59, 3.547, 10.361], [5.057, 2.26, 6.217], [9.622, 5.495, 6.595], [10.195, 1.192, 10.879], [6.086, 2.98, 11.812], [3.342, 8.028, 7.844], [1.396, 0.926, 5.489], [5.08, 5.308, 6.784], [9.354, 2.069, 13.864], [8.829, 5.097, 12.945], [7.493, 1.018, 7.88], [7.832, 1.736, 14.337], [3.855, 8.236, 13.72], [1.676, 6.366, 6.383], [3.609, 5.092, 10.69], [7.517, 0.78, 11.025], [10.186, 2.606, 10.057], [4.261, 6.503, 5.986], [3.428, 9.738, 9.928], [10.004, 1.403, 12.466], [0.707, 5.04, 6.733], [2.32, 9.991, 11.109], [0.707, 1.94, 7.761], [1.191, 4.598, 11.442], [5.08, 1.998, 7.83], [7.579, 2.322, 11.505], [8.71, 4.479, 22.856], [3.68, 4.694, 18.617], [8.749, 9.815, 20.744], [3.459, 1.892, 23.961], [6.959, 1.893, 23.963], [0.022, 4.676, 18.634], [5.208, 5.842, 24.336], [8.427, 7.486, 15.297], [1.673, 10.084, 20.738], [2.154, 3.638, 16.817], [8.639, 8.455, 13.518], [6.941, 5.636, 20.262], [-0.045, 8.616, 22.58], [8.712, 3.037, 24.385], [3.458, 8.615, 22.577], [6.62, 3.989, 15.824], [5.212, 4.579, 20.733], [3.463, 5.893, 22.378], [4.463, 9.423, 16.708], [8.675, 4.709, 20.811], [6.953, 8.614, 22.578], [8.703, 9.728, 22.863], [6.957, 5.895, 22.378], [8.704, 0.593, 24.335], [1.538, 9.12, 17.061], [-0.07, 1.039, 20.192], [5.206, 9.732, 22.866], [6.963, 3.365, 22.569], [1.708, 3.035, 24.379], [-0.26, 5.825, 20.15], [5.539, 1.903, 19.844], [4.989, 3.1, 18.406], [5.019, 0.496, 14.709], [-0.041, 5.896, 22.376], [5.211, 4.481, 22.854], [5.207, 0.596, 24.342], [-0.044, 7.138, 23.966], [5.153, 10.009, 20.746], [3.457, 7.139, 23.966], [6.892, 4.366, 18.512], [8.703, 8.283, 24.39], [5.436, 1.695, 12.601], [5.856, 2.438, 14.564], [1.631, 2.22, 20.604], [3.691, 5.926, 20.171], [-0.043, 1.892, 23.96], [1.706, 5.84, 24.332], [3.461, 3.364, 22.568], [1.707, 0.593, 24.333], [-0.045, 0.644, 22.376], [6.551, 7.463, 15.516], [7.099, 0.61, 20.291], [6.953, 7.139, 23.967], [0.18, 7.676, 19.561], [8.85, 8.714, 18.826], [1.706, 9.727, 22.861], [1.671, 8.914, 19.012], [1.669, 3.525, 18.933], [8.625, 1.832, 20.055], [-0.136, 10.125, 18.684], [3.332, 10.167, 18.859], [8.319, 6.842, 19.415], [3.465, 0.644, 22.378], [1.707, 8.282, 24.388], [3.412, 0.945, 20.316], [3.091, 7.488, 19.029], [6.954, 0.645, 22.379], [-0.041, 3.365, 22.566], [5.204, 8.286, 24.395], [1.711, 4.479, 22.854], [8.707, 5.842, 24.334], [5.21, 3.039, 24.381], [8.882, 5.682, 16.352], [8.968, 8.574, 16.852], [2.334, 1.889, 13.851], [2.714, 0.83, 15.851], [9.285, 3.662, 13.502], [7.978, 4.277, 16.968], [5.026, 9.933, 12.878], [2.832, 8.007, 15.883], [0.647, 0.588, 16.716], [7.793, 5.892, 13.865], [0.586, 1.928, 18.345], [5.042, 8.86, 18.859], [0.118, 1.646, 14.834], [8.888, 2.839, 16.883], [3.306, 2.225, 18.744], [3.886, 3.251, 14.789], [5.663, 6.329, 14.008], [5.158, 1.745, 16.807], [4.129, 5.83, 15.533], [1.432, 8.532, 14.356], [6.139, 7.943, 12.613], [5.481, 7.013, 19.905], [2.649, 4.716, 15.516]]}, "run_times": ["melt and quench of 2 cells with the learned potential PET-MAD, 64 runs (167 atoms): 3,317 to 6,830 s each on 4 vCPUs (AMD EPYC).", "r²SCAN relaxation, 128 runs (167 atoms): 148 to 882 s each on 16 vCPUs (AMD EPYC, Intel Xeon).", "HSE06 single point, 4 runs (167 atoms): 535 to 853 s each on 16 vCPUs (AMD EPYC, Intel Xeon)."]}